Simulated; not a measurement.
{"formula": "GeH4", "space_group": "P2_12_12_1", "property": "band gap under pressure", "method": {"name": "r²SCAN+rVV10, from cells of slightly less and more volume with the shape and atoms relaxed, at 0 K", "program": "dft", "known_error": "In our tests of r²SCAN on nine mostly stiff crystals without moments, the gap's dE/d ln V was on average 1.0 eV from the measured one and its dE/dP 7 meV per GPa, though a soft crystal's error per GPa can be many times that."}, "notes": ["Its molecules, chains or layers are only weakly bound to one another, so the modulus, and any slope per GPa, is rough.", "The remaining notes are on the crystal's structure and ground state.", "In a crystal of molecules, the gap in r²SCAN+rVV10 was typically 35 to 45% narrower than by G₀W₀ in our tests."], "caution": "Some of these results are doubtful; see the notes after them.", "structure": {"cell": {"a": 4.51, "b": 7.151, "c": 7.958}, "sites": [["Ge", "4a", 0.1519, 0.0098, 0.3519], ["H", "4a", 0.0348, 0.5496, 0.3037], ["H", "4a", 0.0445, 0.4255, 0.0123], ["H", "4a", 0.1018, 0.1265, 0.8069], ["H", "4a", 0.2134, 0.8082, 0.9153]], "relaxed_in": "r²SCAN+rVV10", "starting_structure": "a measured one, of the deuterated compound, from the Crystallography Open Database"}, "values": {"gap_slope_with_pressure_meV_per_GPa": -3.2, "gap_slope_with_log_volume_eV": 0.02, "least_direct_gap_slope_with_log_volume_eV": 0.01, "hydrostatic_bulk_modulus_GPa": 5.0}, "ground_state": {"method": "r²SCAN+rVV10", "program": "dft", "energy_above_hull_meV_per_atom": 104, "band_gap_eV": 6.4, "magnetic_order": "none"}, "notes_on_the_results": {"notes": ["With 2% less and more volume (steps of 0.02 in ln V), and the shape and atoms relaxed, the pressure changes by +0.11 and −0.09 GPa, which is a bulk modulus of 5.0 GPa. Each 1% of volume changes a by 0.33%, b by 0.36% and c by 0.32%.", "The r²SCAN+rVV10 gap changes by 0 meV when squeezed and by +1 meV when stretched, so dE/d ln V is 0.02 eV and dE/dP is −3.2 meV per GPa.", "The gap stays direct, so the least direct gap has nearly the same slope.", "Its elastic constants didn't settle whether the structure is mechanically stable, and these results are for it with its symmetry kept.", "A slope of under 1 eV in the volume is within the method's error, so even its sign is unsure.", "The remaining notes are on the crystal's structure and ground state.", "Its volume ends 6% smaller than in the measured structure from which it began. The calculation leaves out thermal and zero-point expansion."]}, "run_times": {"this_property": ["r²SCAN+rVV10 relaxation in a fixed cell, 8 runs (20 atoms, 144 k-points): from 8 s (1 step) to 25 s (5 steps) on 16 vCPUs (Intel Xeon), summing to 1.9 min.", "r²SCAN+rVV10 single point with band energies, 3 runs (20 atoms, 54 k-points): from 8 s (bands at 54 k-points) to 10 s (bands at 47 k-points) on 16 vCPUs (Intel Xeon), summing to 27 s.", "Together these used 38 vCPU-minutes."]}}